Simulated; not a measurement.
{"material": "MoNi₃ on AlGaN₂(0001)", "family": "contacts to nitride semiconductors", "design": {"semiconductor": "AlGaN2", "face": "(0001)", "contact": "MoNi3"}, "name": "MoNi₃ on AlGaN₂(0001)", "semiconductor": "AlGaN2", "semiconductor_face": "(0001)", "contact": "MoNi3", "contact_structure": "relaxed from COD 1522820", "contact_space_group": "Pmmn", "spin": "none, so any magnetic order is left out", "terminating_element": null, "segregated_element": null, "method": "Periodic cells of alternating semiconductor and contact, each with two interfaces and its own orientation of the contact, which takes the strain. The learned potential PET-MAD chose each cell's endings and arrangement. Our DFT code then relaxed all but the semiconductor's middle in r²SCAN (PAW, 480 eV). A barrier joins r²SCAN's Fermi level to the bulk's HSE06 band edges through the electrostatic potential in that middle, with spin–orbit coupling in the valence edge. It is the named face's, and the interface energy is the mean of that face's and the opposite one's. The interface energy is against the bulk semiconductor and the strained contact, whose strain energy is the learned potential's, at the chemical potentials given, which are in the middle of any range that is left free, and against the pure element for any added atoms. That with no reservoir has each cell at the potentials that favour it least, of those that the two crystals allow with the difference between the two mixed elements held as given. A relaxation has settled once its forces are under 0.12 eV/Å and the next step promises under 0.03 eV, or once they are under 0.35 eV/Å and two steps have gained under 0.03 eV.", "check_against_measurements": {"summary": "This method failed its comparison with measurements on such contacts. Against published electron barriers of 13 contacts on GaN and AlN, it was 1.16 eV off (root mean square), though studies of n-type and p-type layers differ by more than that among themselves. Within one study, the difference between two contacts was 1.00 eV off, which is worse than the 0.42 eV of predicting none. AlGaN₂, BN, most compounds and interface energies are unchecked. That comparison came before the search was made to favour stoichiometric faces, and a rerun of most of its cases was still worse than predicting none. The calculated gaps of GaN and AlN are 3.15 and 5.61 eV, against a measured 3.43 (Liu et al., MRS Proceedings) and 6.02 (Physical Review B 82, 075208, 2010). So these values are this method's, and aren't known to be a real contact's.", "properties": {}}, "notes": ["across this face the ordered alloy is a stack of pure planes, and each face is tried with only three of its four endings, so which parent compound's layer the contact meets, and a surplus of up to a plane, needn't be a preference", "on this polar face the barrier is rough, as the potential's slope in the semiconductor's middle is followed in a straight line to the face", "every interface is clean and at 0 K; the search lets the outer 3 to 4 Å of each crystal mix, which for a reactive metal can take up most or all of the contact, as that may be only 11 Å thick", "the search is short and can miss the lowest arrangement, and the barriers have no image lowering or band bending", "the k-mesh is shifted to leave out the zone's centre, so states at a band's very edge aren't sampled; a negative barrier means that the Fermi level lies in the band, and its size is rough", "VASP supplied the band edges' small steps from the k-mesh to the true extrema, and the spin–orbit shift", "the two mixed elements' chemical potentials differ as the energies of formation of AlN and GaN do, or as nearly as the contact allows", "in choosing the cells, any more or less N than a stoichiometric face has was priced at whichever end of the semiconductor's range of chemical potentials favours it least", "AlGaN₂ is an ordered crystal, which stands for the alloy with equal parts", "the search could add or remove outer atoms, so the element that meets the contact needn't be the one that usually ends this face"], "electron_barrier_eV": 1.91, "hole_barrier_eV": 2.27, "hse06_band_gap_eV": 4.18, "interface_energy_J_per_m2": 2.07, "interface_energy_with_no_reservoir_J_per_m2": 2.1, "values_are": "means over the cells", "cells_without_a_result": 0, "barrier_standard_error_eV": 0.19, "barrier_standard_error_is": "from the 0.27 eV by which such a contact's cells usually scatter", "chemical_potentials_against_the_elements_eV": {"Al": -2.6, "Ga": -0.65, "N": -0.65, "Mo": -0.11, "Ni": -0.04}, "cells": [{"contact_face": "(111)", "contact_strains_percent": [3.4, -6.8], "area_angstrom2": 34.3, "formula": "Al16Ga21Mo8N37Ni28", "electron_barrier_eV": 1.82, "hole_barrier_eV": 2.36, "interface_energy_J_per_m2": 2.03, "rough_electron_barrier_at_the_opposite_face_eV": 2.36, "k_mesh": [6, 6, 1], "largest_force_eV_per_angstrom": 0.084, "relaxation_settled": true, "thickest_mixed_layer_angstrom": 0.6, "contact_atoms": 36, "contact_atoms_over_3.6_angstrom_from_the_semiconductors": 21, "structure_from_the_learned_potential": {"lattice_angstrom": [[6.291, 0.0, 0.0], [-3.145, 5.448, 0.0], [-1.608, 1.248, 35.884]], "species": ["Ni", "Ni", "Mo", "Ni", "Ni", "Mo", "Ni", "Ni", "Ni", "N", "N", "N", "N", "Ga", "Ga", "Ga", "Ga", "N", "N", "N", "N", "Al", "Al", "Al", "Al", "N", "N", "N", "N", "Ga", "Ga", "Ga", "Ga", "N", "N", "N", "N", "Al", "Al", "Al", "Al", "N", "N", "N", "N", "Ga", "Ga", "Ga", "Ga", "N", "N", "N", "N", "Al", "Al", "Al", "Al", "N", "N", "N", "N", "Ga", "Ga", "Ga", "Ga", "N", "N", "N", "N", "Al", "Al", "Al", "Al", "N", "N", "N", "N", "Ga", "Ga", "Ga", "Ga", "Ni", "N", "Ga", "Ni", "Ni", "Ni", "Ni", "Mo", "Ni", "Ni", "Mo", "Ni", "Ni", "Ni", "Ni", "Mo", "Ni", "Ni", "Mo", "Ni", "Ni", "Ni", "Ni", "Mo", "Ni", "Ni", "Mo", "Ni", "Ni"], "cartesian_positions_angstrom": [[4.508, 0.952, -14.406], [1.22, 3.982, -14.213], [2.238, 1.505, -13.729], [-1.088, 4.452, -13.58], [-0.095, 2.079, -13.23], [3.007, 5.09, -12.649], [4.088, 2.684, -12.398], [3.684, 0.066, -12.281], [1.656, 3.14, -12.087], [3.161, 5.434, -10.637], [4.661, 2.713, -10.548], [3.183, 0.007, -10.473], [1.568, 2.718, -10.325], [-0.051, 1.814, -9.926], [-1.54, 4.522, -9.921], [3.149, 1.799, -9.804], [1.589, 4.56, -9.785], [-1.571, 4.542, -7.933], [-0.016, 1.805, -7.933], [3.146, 1.81, -7.859], [1.585, 4.551, -7.86], [1.562, 2.714, -7.328], [4.718, 2.725, -7.322], [-0.005, 5.447, -7.304], [0.014, 0.006, -7.311], [0.005, 0.002, -5.426], [-1.571, 2.728, -5.431], [3.142, -0.004, -5.42], [1.565, 2.722, -5.434], [1.574, 4.538, -4.76], [3.143, 1.818, -4.762], [-1.573, 4.539, -4.751], [-0.002, 1.818, -4.755], [1.573, 4.54, -2.798], [3.145, 1.816, -2.798], [-1.573, 4.54, -2.798], [0.0, 1.816, -2.798], [0.0, 0.0, -2.226], [-1.573, 2.724, -2.226], [3.145, 0.0, -2.226], [1.573, 2.724, -2.226], [0.0, 0.0, -0.334], [-1.573, 2.724, -0.334], [3.145, 0.0, -0.334], [1.573, 2.724, -0.334], [1.573, 4.54, 0.334], [3.145, 1.816, 0.334], [-1.573, 4.54, 0.334], [0.0, 1.816, 0.334], [1.573, 4.54, 2.3], [3.145, 1.816, 2.3], [-1.573, 4.54, 2.3], [0.0, 1.816, 2.3], [0.0, 0.0, 2.872], [-1.573, 2.724, 2.872], [3.145, 0.0, 2.872], [1.573, 2.724, 2.872], [-0.001, 0.003, 4.768], [-1.574, 2.726, 4.775], [3.146, -0.003, 4.772], [1.57, 2.726, 4.773], [1.578, 4.543, 5.427], [3.142, 1.814, 5.419], [-1.578, 4.545, 5.423], [0.0, 1.815, 5.426], [3.14, 1.807, 7.39], [0.001, 1.815, 7.404], [-1.581, 4.549, 7.401], [1.587, 4.544, 7.407], [4.709, 2.727, 7.928], [0.005, 5.438, 7.941], [1.575, 2.726, 7.952], [0.003, 0.01, 7.989], [4.685, 2.732, 9.806], [1.579, 2.724, 9.852], [0.009, 5.412, 9.849], [0.005, 0.046, 9.943], [3.138, 1.772, 10.476], [-1.532, 4.515, 10.545], [-0.029, 1.915, 10.526], [1.554, 4.518, 10.594], [3.212, 5.297, 12.163], [-0.161, 2.8, 12.335], [3.442, 2.921, 12.739], [4.123, 0.596, 12.749], [1.286, 3.659, 13.06], [-1.022, 4.308, 13.128], [1.936, 1.175, 13.561], [-0.33, 1.798, 13.964], [2.913, 4.714, 14.457], [3.742, 2.212, 14.936], [0.506, 5.144, 15.013], [1.463, 2.811, 15.452], [1.409, 0.313, 15.757], [-0.828, 3.353, 16.112], [5.348, 0.813, 16.392], [3.173, 3.914, 16.829], [3.102, 1.35, 17.087], [0.883, 4.415, 17.479], [0.797, 1.879, 17.691], [-1.369, 4.972, 18.109], [4.815, 2.444, 18.371], [5.748, 0.045, 18.83], [2.484, 2.961, 19.072], [3.468, 0.612, 19.468], [0.231, 3.508, 19.728], [1.17, 1.139, 20.131], [-2.067, 4.038, 20.333], [5.192, 1.652, 20.815], [1.929, 4.57, 21.085]]}, "structure_relaxed_in_r2scan": {"lattice_angstrom": [[6.291, 0.0, 0.0], [-3.145, 5.448, 0.0], [-1.592, 1.213, 35.951]], "species": ["Ni", "Ni", "Mo", "Ni", "Ni", "Mo", "Ni", "Ni", "Ni", "N", "N", "N", "N", "Ga", "Ga", "Ga", "Ga", "N", "N", "N", "N", "Al", "Al", "Al", "Al", "N", "N", "N", "N", "Ga", "Ga", "Ga", "Ga", "N", "N", "N", "N", "Al", "Al", "Al", "Al", "N", "N", "N", "N", "Ga", "Ga", "Ga", "Ga", "N", "N", "N", "N", "Al", "Al", "Al", "Al", "N", "N", "N", "N", "Ga", "Ga", "Ga", "Ga", "N", "N", "N", "N", "Al", "Al", "Al", "Al", "N", "N", "N", "N", "Ga", "Ga", "Ga", "Ga", "Ni", "N", "Ga", "Ni", "Ni", "Ni", "Ni", "Mo", "Ni", "Ni", "Mo", "Ni", "Ni", "Ni", "Ni", "Mo", "Ni", "Ni", "Mo", "Ni", "Ni", "Ni", "Ni", "Mo", "Ni", "Ni", "Mo", "Ni", "Ni"], "cartesian_positions_angstrom": [[4.487, 0.95, -14.445], [1.207, 3.983, -14.214], [2.236, 1.56, -13.746], [-1.096, 4.506, -13.614], [-0.11, 2.09, -13.285], [3.013, 5.084, -12.644], [4.102, 2.701, -12.393], [3.687, 0.078, -12.291], [1.616, 3.148, -12.092], [3.166, 5.429, -10.623], [4.666, 2.716, -10.529], [3.2, 0.011, -10.467], [1.563, 2.721, -10.322], [-0.049, 1.808, -9.922], [-1.528, 4.529, -9.929], [3.147, 1.803, -9.816], [1.601, 4.562, -9.788], [-1.569, 4.544, -7.921], [-0.017, 1.803, -7.914], [3.146, 1.81, -7.852], [1.585, 4.549, -7.848], [1.563, 2.713, -7.33], [4.717, 2.726, -7.326], [-0.004, 5.448, -7.308], [0.014, 0.004, -7.31], [0.006, 0.0, -5.416], [-1.571, 2.727, -5.424], [3.144, -0.004, -5.414], [1.567, 2.721, -5.426], [1.575, 4.537, -4.767], [3.144, 1.817, -4.769], [-1.571, 4.538, -4.757], [-0.002, 1.817, -4.762], [1.573, 4.54, -2.798], [3.145, 1.816, -2.798], [-1.573, 4.54, -2.798], [0.0, 1.816, -2.798], [0.0, 0.0, -2.226], [-1.573, 2.724, -2.226], [3.145, 0.0, -2.226], [1.573, 2.724, -2.226], [0.0, 0.0, -0.334], [-1.573, 2.724, -0.334], [3.145, 0.0, -0.334], [1.573, 2.724, -0.334], [1.573, 4.54, 0.334], [3.145, 1.816, 0.334], [-1.573, 4.54, 0.334], [0.0, 1.816, 0.334], [1.573, 4.54, 2.3], [3.145, 1.816, 2.3], [-1.573, 4.54, 2.3], [0.0, 1.816, 2.3], [0.0, 0.0, 2.872], [-1.573, 2.724, 2.872], [3.145, 0.0, 2.872], [1.573, 2.724, 2.872], [0.002, 0.012, 4.76], [-1.569, 2.735, 4.768], [3.151, 0.007, 4.765], [1.574, 2.736, 4.766], [1.582, 4.553, 5.43], [3.146, 1.824, 5.42], [-1.574, 4.556, 5.424], [0.005, 1.824, 5.428], [3.147, 1.831, 7.376], [0.008, 1.836, 7.39], [-1.575, 4.573, 7.383], [1.592, 4.567, 7.395], [4.717, 2.753, 7.926], [0.009, 5.464, 7.949], [1.584, 2.75, 7.96], [0.01, 0.03, 8.002], [4.704, 2.778, 9.787], [1.593, 2.765, 9.846], [0.01, 5.454, 9.84], [0.014, 0.079, 9.937], [3.164, 1.822, 10.496], [-1.525, 4.552, 10.58], [-0.017, 1.946, 10.51], [1.558, 4.562, 10.616], [3.21, 5.278, 12.229], [-0.159, 2.688, 12.343], [3.421, 2.861, 12.786], [4.075, 0.531, 12.739], [1.261, 3.606, 13.076], [-1.014, 4.234, 13.101], [1.911, 1.096, 13.611], [-0.348, 1.749, 14.016], [2.889, 4.666, 14.491], [3.722, 2.149, 14.976], [0.499, 5.089, 15.024], [1.465, 2.776, 15.47], [1.38, 0.28, 15.812], [-0.835, 3.316, 16.14], [5.321, 0.778, 16.436], [3.164, 3.878, 16.868], [3.094, 1.327, 17.135], [0.872, 4.363, 17.51], [0.787, 1.836, 17.716], [-1.359, 4.948, 18.141], [4.806, 2.423, 18.42], [5.754, 0.004, 18.854], [2.475, 2.919, 19.108], [3.474, 0.577, 19.514], [0.239, 3.484, 19.771], [1.172, 1.094, 20.144], [-2.06, 4.008, 20.351], [5.202, 1.623, 20.86], [1.944, 4.551, 21.122]]}}, {"contact_face": "(111)", "contact_strains_percent": [3.4, -6.8], "area_angstrom2": 34.3, "formula": "Al16Ga20Mo8N36Ni27", "electron_barrier_eV": 2.0, "hole_barrier_eV": 2.18, "interface_energy_J_per_m2": 2.11, "rough_electron_barrier_at_the_opposite_face_eV": 2.04, "k_mesh": [6, 6, 1], "largest_force_eV_per_angstrom": 0.101, "relaxation_settled": true, "thickest_mixed_layer_angstrom": 0.0, "contact_atoms": 35, "contact_atoms_over_3.6_angstrom_from_the_semiconductors": 22, "structure_from_the_learned_potential": {"lattice_angstrom": [[6.291, 0.0, 0.0], [-3.145, 5.448, 0.0], [1.206, 2.71, 35.141]], "species": ["Ni", "Ni", "Mo", "Ni", "Ni", "Mo", "Ni", "Ni", "Ni", "N", "N", "N", "N", "Ga", "Ga", "Ga", "Ga", "N", "N", "N", "N", "Al", "Al", "Al", "Al", "N", "N", "N", "N", "Ga", "Ga", "Ga", "Ga", "N", "N", "N", "N", "Al", "Al", "Al", "Al", "N", "N", "N", "N", "Ga", "Ga", "Ga", "Ga", "N", "N", "N", "N", "Al", "Al", "Al", "Al", "N", "N", "N", "N", "Ga", "Ga", "Ga", "Ga", "N", "N", "N", "N", "Al", "Al", "Al", "Al", "N", "N", "N", "N", "Ga", "Ga", "Ga", "Ga", "Ni", "Ni", "Ni", "Ni", "Mo", "Ni", "Ni", "Mo", "Ni", "Ni", "Ni", "Ni", "Mo", "Ni", "Ni", "Mo", "Ni", "Ni", "Ni", "Ni", "Mo", "Ni", "Ni", "Mo", "Ni", "Ni"], "cartesian_positions_angstrom": [[-0.151, 1.666, -14.404], [1.876, 0.336, -14.216], [1.386, 5.418, -13.717], [3.471, 4.004, -13.576], [-0.27, 3.688, -13.206], [1.82, 2.445, -12.632], [4.442, 2.164, -12.377], [0.223, 0.492, -12.295], [2.807, 0.299, -12.085], [1.593, 2.739, -10.622], [4.698, 2.681, -10.522], [0.022, 0.026, -10.494], [-0.008, 5.434, -10.328], [1.607, 4.551, -9.9], [-1.6, 4.486, -9.87], [-0.004, 1.842, -9.865], [3.152, 1.827, -9.796], [1.584, 4.531, -7.92], [0.008, 1.828, -7.904], [-1.583, 4.524, -7.896], [3.136, 1.825, -7.863], [-0.003, 5.434, -7.338], [3.148, 5.446, -7.328], [4.72, 2.725, -7.302], [1.57, 2.734, -7.299], [-0.002, 0.003, -5.434], [-1.572, 2.722, -5.418], [3.146, -0.003, -5.44], [1.569, 2.727, -5.417], [1.572, 4.545, -4.757], [3.144, 1.812, -4.76], [-1.573, 4.542, -4.761], [-0.0, 1.815, -4.753], [1.573, 4.54, -2.798], [3.145, 1.816, -2.798], [-1.573, 4.54, -2.798], [0.0, 1.816, -2.798], [0.0, 0.0, -2.226], [-1.573, 2.724, -2.226], [3.145, 0.0, -2.226], [1.573, 2.724, -2.226], [0.0, 0.0, -0.334], [-1.573, 2.724, -0.334], [3.145, 0.0, -0.334], [1.573, 2.724, -0.334], [1.573, 4.54, 0.334], [3.145, 1.816, 0.334], [-1.573, 4.54, 0.334], [0.0, 1.816, 0.334], [1.573, 4.54, 2.3], [3.145, 1.816, 2.3], [-1.573, 4.54, 2.3], [0.0, 1.816, 2.3], [0.0, 0.0, 2.872], [-1.573, 2.724, 2.872], [3.145, 0.0, 2.872], [1.573, 2.724, 2.872], [-0.001, -0.003, 4.77], [-1.572, 2.729, 4.773], [3.144, -0.002, 4.772], [1.568, 2.727, 4.77], [1.573, 4.542, 5.431], [3.143, 1.818, 5.414], [-1.575, 4.545, 5.437], [-0.001, 1.811, 5.424], [3.143, 1.818, 7.371], [1.575, 4.541, 7.408], [-0.0, 1.802, 7.392], [-1.573, 4.55, 7.426], [1.571, 2.714, 7.944], [3.159, 0.022, 7.956], [3.134, 5.452, 7.993], [-1.573, 2.71, 7.932], [1.562, 2.694, 9.823], [3.173, 0.053, 9.869], [-1.578, 2.694, 9.809], [3.116, 5.455, 9.949], [-1.516, 4.524, 10.378], [1.489, 4.479, 10.566], [-0.008, 1.865, 10.641], [3.135, 1.873, 10.626], [3.244, 4.866, 12.159], [-0.831, 3.517, 12.505], [1.602, 3.014, 12.727], [3.722, 1.74, 13.011], [-0.115, 1.391, 13.482], [-1.105, 5.597, 13.598], [1.399, 5.103, 14.0], [3.598, 3.768, 14.266], [-0.158, 3.449, 14.807], [1.961, 2.094, 14.985], [4.519, 1.677, 15.426], [-2.782, 5.786, 15.708], [-0.283, 5.473, 16.069], [1.883, 4.134, 16.276], [4.429, 3.728, 16.756], [0.304, 2.383, 16.982], [2.817, 2.059, 17.374], [4.952, 0.694, 17.645], [-1.924, 5.754, 18.11], [0.194, 4.396, 18.32], [2.716, 4.068, 18.712], [4.89, 2.712, 18.996], [1.121, 2.345, 19.405], [3.284, 0.987, 19.605], [5.834, 0.628, 20.079], [-1.472, 4.71, 20.35]]}, "structure_relaxed_in_r2scan": {"lattice_angstrom": [[6.291, 0.0, 0.0], [-3.145, 5.448, 0.0], [1.2, 2.722, 35.191]], "species": ["Ni", "Ni", "Mo", "Ni", "Ni", "Mo", "Ni", "Ni", "Ni", "N", "N", "N", "N", "Ga", "Ga", "Ga", "Ga", "N", "N", "N", "N", "Al", "Al", "Al", "Al", "N", "N", "N", "N", "Ga", "Ga", "Ga", "Ga", "N", "N", "N", "N", "Al", "Al", "Al", "Al", "N", "N", "N", "N", "Ga", "Ga", "Ga", "Ga", "N", "N", "N", "N", "Al", "Al", "Al", "Al", "N", "N", "N", "N", "Ga", "Ga", "Ga", "Ga", "N", "N", "N", "N", "Al", "Al", "Al", "Al", "N", "N", "N", "N", "Ga", "Ga", "Ga", "Ga", "Ni", "Ni", "Ni", "Ni", "Mo", "Ni", "Ni", "Mo", "Ni", "Ni", "Ni", "Ni", "Mo", "Ni", "Ni", "Mo", "Ni", "Ni", "Ni", "Ni", "Mo", "Ni", "Ni", "Mo", "Ni", "Ni"], "cartesian_positions_angstrom": [[-0.14, 1.647, -14.438], [1.886, 0.324, -14.225], [1.35, 5.441, -13.741], [3.433, 4.025, -13.614], [-0.277, 3.683, -13.266], [1.839, 2.447, -12.617], [4.442, 2.18, -12.377], [0.224, 0.499, -12.3], [2.797, 0.269, -12.094], [1.597, 2.747, -10.616], [4.696, 2.682, -10.513], [0.026, 0.041, -10.488], [-0.018, 5.433, -10.329], [1.606, 4.564, -9.898], [-1.608, 4.485, -9.867], [-0.001, 1.853, -9.861], [3.149, 1.826, -9.8], [1.586, 4.535, -7.912], [0.008, 1.831, -7.893], [-1.584, 4.524, -7.888], [3.136, 1.824, -7.859], [-0.003, 5.435, -7.335], [3.149, 5.45, -7.322], [4.718, 2.726, -7.298], [1.571, 2.736, -7.295], [-0.0, 0.004, -5.428], [-1.572, 2.722, -5.413], [3.146, -0.003, -5.435], [1.571, 2.728, -5.411], [1.573, 4.545, -4.757], [3.144, 1.811, -4.759], [-1.573, 4.542, -4.76], [0.0, 1.816, -4.753], [1.573, 4.54, -2.798], [3.145, 1.816, -2.798], [-1.573, 4.54, -2.798], [0.0, 1.816, -2.798], [0.0, 0.0, -2.226], [-1.573, 2.724, -2.226], [3.145, 0.0, -2.226], [1.573, 2.724, -2.226], [0.0, 0.0, -0.334], [-1.573, 2.724, -0.334], [3.145, 0.0, -0.334], [1.573, 2.724, -0.334], [1.573, 4.54, 0.334], [3.145, 1.816, 0.334], [-1.573, 4.54, 0.334], [0.0, 1.816, 0.334], [1.573, 4.54, 2.3], [3.145, 1.816, 2.3], [-1.573, 4.54, 2.3], [0.0, 1.816, 2.3], [0.0, 0.0, 2.872], [-1.573, 2.724, 2.872], [3.145, 0.0, 2.872], [1.573, 2.724, 2.872], [0.002, -0.006, 4.765], [-1.568, 2.727, 4.769], [3.148, -0.005, 4.767], [1.573, 2.724, 4.765], [1.577, 4.538, 5.43], [3.147, 1.814, 5.414], [-1.572, 4.544, 5.435], [0.003, 1.808, 5.42], [3.15, 1.815, 7.367], [1.579, 4.536, 7.4], [0.005, 1.8, 7.378], [-1.568, 4.548, 7.414], [1.576, 2.707, 7.949], [3.164, 0.016, 7.959], [3.138, 5.45, 7.993], [-1.565, 2.709, 7.934], [1.568, 2.683, 9.824], [3.181, 0.045, 9.868], [-1.563, 2.7, 9.803], [3.124, 5.456, 9.929], [-1.514, 4.533, 10.407], [1.508, 4.474, 10.565], [-0.003, 1.861, 10.666], [3.155, 1.871, 10.606], [3.232, 4.879, 12.183], [-0.887, 3.508, 12.513], [1.564, 3.093, 12.76], [3.646, 1.705, 13.008], [-0.124, 1.42, 13.487], [-1.128, 5.551, 13.683], [1.42, 5.144, 14.048], [3.583, 3.752, 14.26], [-0.148, 3.477, 14.795], [1.936, 2.088, 15.001], [4.524, 1.706, 15.443], [-2.801, 5.762, 15.716], [-0.29, 5.483, 16.099], [1.864, 4.134, 16.311], [4.44, 3.727, 16.773], [0.3, 2.38, 16.982], [2.821, 2.077, 17.38], [4.942, 0.691, 17.675], [-1.922, 5.768, 18.111], [0.19, 4.383, 18.346], [2.719, 4.072, 18.742], [4.886, 2.721, 19.018], [1.129, 2.344, 19.398], [3.286, 0.996, 19.603], [5.84, 0.637, 20.111], [-1.474, 4.728, 20.364]]}}], "run_times": ["structure search with the learned potential PET-MAD, 2 runs (107 to 110 atoms): 550 to 560 s each on 16 vCPUs (AMD EPYC).", "r²SCAN relaxation in our DFT code, 2 runs (107 to 110 atoms): 251 to 329 s each on 16 vCPUs (AMD EPYC).", "r²SCAN single point in our DFT code (110 atoms): 1,372 s on 16 vCPUs (AMD EPYC).", "r²SCAN single point in our DFT code (107 atoms): 179 s on 16 vCPUs (AMD EPYC)."]}